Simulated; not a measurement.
{"formula": "TbRhSi3", "space_group": "I4mm", "property": "plasma frequency and Fermi velocity", "method": {"name": "r²SCAN", "program": "Our DFT code and BoltzTraP2 26.3.1", "known_error": "In our tests on 28 metals, its plasma frequencies missed the measured ones by 13% in the median and were mostly too high, most of all in the magnets Fe and FeSn, at 1.7 and 2.6 times the measured."}, "notes": ["BoltzTraP2 interpolated the bands from 264 irreducible k-points. The sums over the Fermi surface are at 300 K, without spin–orbit coupling. The plasma frequency is Drude's, unscreened. All electrons are taken to have one mean free path λ, which isn't calculated. Correlations that make electrons heavier are left out.", "The remaining notes are on the crystal's structure and ground state.", "Tb is calculated as trivalent, with its 4f electrons held in the core, so their moment and levels are left out. Its PAW file is pslibrary's, regenerated with an added f projector that was set by agreement with VASP."], "structure": {"cell": {"a": 4.156, "c": 9.76}, "sites": [["Tb", "2a", 0, 0, 0], ["Rh", "2a", 0, 0, 0.3452], ["Si", "2a", 0, 0, 0.5829], ["Si", "4b", 0, 0.5, 0.2337]], "relaxed_in": "r²SCAN", "starting_structure": "a calculated one from the Materials Project"}, "values": {"plasma_frequency_eV": 4.37, "rms_fermi_velocity_1e5_m_per_s": 6.51, "resistivity_times_mean_free_path_1e-16_ohm_m2": 17.8, "lowest_plasma_frequency_eV": 3.99, "highest_plasma_frequency_eV": 4.54, "resistivity_times_mean_free_path_along_best_axis_1e-16_ohm_m2": 17.1, "resistivity_times_mean_free_path_along_worst_axis_1e-16_ohm_m2": 19.4}, "ground_state": {"method": "r²SCAN", "program": "our DFT code", "energy_above_hull_meV_per_atom": 6, "magnetic_order_without_4f_moments": "none"}, "notes_on_the_results": {"notes": ["The plasma frequency is 4.54 eV in the ab plane and 3.99 along c, with a root mean square of 4.37. On their own k-mesh, these sums have 0.29 states per eV and atom at the Fermi level.", "The resistivity times λ is 17.1 × 10⁻¹⁶ Ω m² in the ab plane and 19.4 along c, with a harmonic mean of 17.8."]}, "run_times": {"this_property": ["Our DFT code, r²SCAN single point with band energies, 3 runs (5 atoms, 512 k-points): from 14 s (bands at 89 k-points) to 22 s (bands at 320 k-points) on 4 vCPUs (AMD EPYC), summing to 57 s.", "BoltzTraP2, band interpolation and Boltzmann transport, 2 runs (5 atoms, 3 bands): 9 s (89 irreducible k-points) and 9 s (264 irreducible k-points) on 4 vCPUs (AMD EPYC).", "Together these used 5.0 vCPU-minutes."]}}